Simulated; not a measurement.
{"formula": "Ca5Bi2As2", "space_group": "Cmce", "property": "orbital make-up of the electronic states", "method": {"name": "r²SCAN+rVV10, with Löwdin's projections of the states", "program": "our DFT code", "known_error": "In our tests on 61 crystals, our DFT code and VASP agreed within 0.05 eV on a centre and 1 point on a share nine times in ten, but another choice of orbitals often changes a share by 10 to 60% of itself, and typically moves a centre by 0.1 eV, or by 0.3 for an early metal's d and 0.7 for a metal's p."}, "notes": ["Our DFT code projects the states on free atoms' orbitals, made orthogonal by Löwdin's method, and our own script averages over energy, so counts and shares are approximate.", "A shell's centre is the mean energy of the middle 80% of its filled states, over all its element's atoms, and its marks are the means around their 10% and 90% points. Its count includes its share of the bonds, so a formally empty shell has one too.", "Energies are from the Fermi level, and states are counted down to −17 eV. A shell may have gaps between its marks, so its centre is a mean and needn't be a level. Weight in a distant band can pull a mark far out, and the centre too.", "Densities of states are of both spins, and are converged to about 5%, except beside narrow peaks and in dips. Those at the Fermi level are averaged over about 0.1 eV, so beside a steep edge they take in its tail.", "The rest of the states lies in shells that aren't named, such as most elements' outer s, or in no orbital, as between the atoms. Most metals' empty p shells aren't projected on, so their neighbours' counts and shares take in part of that weight.", "The empty d shell of Ca is projected on for the shares, and not for the counts.", "The d shell of Ca is wide enough to take in part of the neighbours' states, so its weight at the Fermi level can be too high.", "These states are calculated without spin–orbit coupling, which would split Bi 6p."], "structure": {"cell": {"a": 15.79, "b": 8.173, "c": 8.028}, "sites": [["Ca", "4a", 0, 0, 0], ["Ca", "16g", 0.1187, 0.1546, 0.3477], ["Bi", "8d", 0.2143, 0, 0], ["As", "8f", 0, 0.1545, 0.6564]], "relaxed_in": "r²SCAN+rVV10", "starting_structure": "a calculated one from the Alexandria database"}, "values": {"filled_shells": {"Bi 6s": {"electrons_per_atom": 1.9, "centre_eV": -10.19, "lower_mark_eV": -10.6, "upper_mark_eV": -9.4}, "Bi 6p": {"electrons_per_atom": 4.4, "centre_eV": -1.49, "lower_mark_eV": -2.8, "upper_mark_eV": -0.4}, "As 4s": {"electrons_per_atom": 1.8, "centre_eV": -9.76, "lower_mark_eV": -10.1, "upper_mark_eV": -8.9}, "As 4p": {"electrons_per_atom": 4.9, "centre_eV": -1.66, "lower_mark_eV": -3.0, "upper_mark_eV": -0.5}}, "states_at_the_fermi_level_per_eV_per_atom": 0.38, "mean_states_per_eV_per_atom_in_ranges_from_the_fermi_level": {"−1.5 to 0 eV": 0.77, "−0.3 to 0 eV": 0.43, "0 to 0.3 eV": 0.37, "0 to 1.5 eV": 0.15}, "shares_at_the_fermi_level_percent": {"Bi 6p": 59, "Ca 3d": 22, "As 4p": 15, "Bi 6s": 1, "the rest": 3}, "states_at_the_fermi_level_per_eV_per_atom_of_its_element": {"Ca 3d": 0.15, "Bi 6s": 0.01, "Bi 6p": 1.0, "As 4s": 0.006, "As 4p": 0.25}}, "ground_state": {"method": "r²SCAN+rVV10", "program": "our DFT code", "energy_above_hull_meV_per_atom": 44, "magnetic_order": "none"}, "notes_on_the_results": {"notes": ["Within 1.5 eV of the Fermi level the density of states, per eV and atom and averaged over about 0.1 eV, is highest (1.37) at −1.30 eV. It stays above half of that from −2.03 to −1.02 eV, which reaches beyond those 1.5 eV. Within 1.5 eV of the Fermi level it is lowest (0.000) at +1.40 eV."]}, "run_times": {"this_property": ["Our DFT code, r²SCAN+rVV10 single point with density of states, 2 runs (18 atoms, 5×5×5 k-mesh, 648-point k-mesh for the density of states): 2.0 to 2.1 min each on 16 vCPUs (Intel Xeon).", "Of these, the runs added for the analysis of the shells (methods run: r²SCAN+rVV10) used 31 vCPU-minutes.", "Of these, the runs added for the analysis of the Fermi level (methods run: r²SCAN+rVV10) used 34 vCPU-minutes.", "A calculation may also rest on runs that weren't added for it."]}}